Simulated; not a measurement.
{"material": "amorphous Ti₀.₇Al₀.₃O₁.₃₅N₀.₃₄ on GaN", "family": "amorphous insulators on GaN and silicon carbide", "design": {"channel": "GaN", "host": "Ti", "guest": "Al", "share": 0.3, "nitrogen": 0.2}, "what": "one periodic stack of amorphous Ti₀.₇Al₀.₃O₁.₃₅N₀.₃₄ and GaN(0001), with two interfaces", "formula": "Al13Ga120Ti31H18N137O65", "method": "Quenched from the melt with the learned potential PET-MAD, and partly relaxed in r²SCAN with the channel's inner planes held. The barriers use this stack's line-up, HSE06 edges for the channel, and dielectric-dependent PBE0 edges for the vibrating glass. The channel is two mirrored halves, whose backs are capped with hydrogen and face each other across a gap.", "check_against_measurements": {"summary": "Barriers for holes were compared with 18 photoemission values from three groups, mostly of simple oxides on GaN. A change of insulator within one group's values was 0.63 eV off, against 1.03 eV for predicting no change, but among the metal oxides alone it was hardly better than predicting no change. Barriers for electrons failed the same check (1.6 eV off, no better than no change), and oxynitrides, the interface's own dipole and the other properties are unchecked.", "properties": {"barrier for holes": {"bar": "missed, with an error in a change of 0.63 eV, where 0.5 was allowed and predicting no change gives 1.03", "least_change_taken_as_resolved": "0.65 eV"}}, "failed": {"barrier for electrons": "an error in a change of 1.63 eV, against a bar of 0.50 and 1.60 for predicting no change"}}, "known_limit": "Against 12 measured cases on GaN and SiC, ten of this method's conduction edges were within about 0.8 eV, as often high as low. MgO's was about 3 eV too low, and that of an oxide of Al and Ti 1.5 eV too high. So a change in the barrier for electrons between insulators was no better than predicting none.", "caveats": ["By our own rule, a cell is partly crystallised if its cations' strongest Bragg peak is over half a perfect crystal's. Glassy ones have 0.15 to 0.4 of it, and some lie between.", "The hybrid's gaps of these glasses can miss those of real films by about 2 eV either way. Silica's is 9.9 eV against a measured 8.9 (Afanas'ev and Stesmans, 2000), and MgO's barriers on GaN are 2.3 eV for holes and 0.1 for electrons, against a measured 1.2 and 2.8 (Supardan and colleagues, 2019)."], "why_null": "On GaN, this method put the conduction edge about 3 eV too low for MgO, and 1.5 eV too high for an oxide of Al and Ti, so it gives no barrier for electrons for insulators like those.", "against_photoemission": "This very pair wasn't compared. In the check's TiO₂ on GaN, the insulator's conduction edge over the channel's valence edge is 0.53 eV above one group's measured value, and the barrier for holes is 0.34 eV above one group's measured value. Nitrogen moves the valence edge, and this design may miss by another amount.", "quench_ps": 13.8, "partly_crystallised": false, "strongest_bragg_peak_of_the_cations": 0.195, "barriers_ev": {"electrons": null, "holes": 0.149}, "r2scan_gap_at_one_k_point_ev": 0.042, "largest_force_left_ev_angstrom": 0.116, "structure_from_learned_potential": {"lattice_angstrom": [[9.567, 5.524, 0.0], [-9.567, 5.524, 0.0], [0.0, 0.0, 45.511]], "sites_fractional": [["Ga", 0.9981, 0.4972, 0.6166], ["Ga", 0.1655, 0.8318, 0.6166], ["Ga", 0.9957, 0.9968, 0.6192], ["Ga", 0.1663, 0.3344, 0.6163], ["Ga", 0.3313, 0.6654, 0.6156], ["Ga", 0.3328, 0.1636, 0.6158], ["Ga", 0.4992, 0.4958, 0.6124], ["Ga", 0.6617, 0.8263, 0.6163], ["Ga", 0.4952, 0.9942, 0.6152], ["Ga", 0.6573, 0.3221, 0.6142], ["Ga", 0.8291, 0.6581, 0.6191], ["Ga", 0.8305, 0.1681, 0.6158], ["N", 0.1631, 0.6649, 0.6024], ["N", 0.3289, 0.9958, 0.6012], ["N", 0.1626, 0.1639, 0.6041], ["N", 0.333, 0.5, 0.6019], ["N", 0.4982, 0.829, 0.602], ["N", 0.4941, 0.3264, 0.6], ["N", 0.6701, 0.6648, 0.6021], ["N", 0.8308, 0.9981, 0.6048], ["N", 0.6625, 0.1594, 0.6012], ["N", 0.8288, 0.4934, 0.6036], ["N", 0.9941, 0.8282, 0.6048], ["N", 0.9989, 0.3325, 0.6022], ["Ga", 0.1662, 0.6668, 0.5594], ["Ga", 0.3327, 0.9995, 0.559], ["Ga", 0.1661, 0.1662, 0.5601], ["Ga", 0.3329, 0.5001, 0.559], ["Ga", 0.4999, 0.8329, 0.5592], ["Ga", 0.4989, 0.3317, 0.5581], ["Ga", 0.6684, 0.667, 0.5592], ["Ga", 0.8335, 0.9998, 0.5602], ["Ga", 0.6661, 0.1655, 0.5588], ["Ga", 0.8331, 0.4998, 0.5598], ["Ga", 0.999, 0.8326, 0.5605], ["Ga", 0.0, 0.3336, 0.5593], ["N", 0.0, 0.5, 0.5454], ["N", 0.1667, 0.8333, 0.5454], ["N", 0.0, 0.0, 0.5454], ["N", 0.1667, 0.3333, 0.5454], ["N", 0.3333, 0.6667, 0.5454], ["N", 0.3333, 0.1667, 0.5454], ["N", 0.5, 0.5, 0.5454], ["N", 0.6667, 0.8333, 0.5454], ["N", 0.5, 0.0, 0.5454], ["N", 0.6667, 0.3333, 0.5454], ["N", 0.8333, 0.6667, 0.5454], ["N", 0.8333, 0.1667, 0.5454], ["Ga", 0.0, 0.5, 0.5024], ["Ga", 0.1667, 0.8333, 0.5024], ["Ga", 0.0, 0.0, 0.5024], ["Ga", 0.1667, 0.3333, 0.5024], ["Ga", 0.3333, 0.6667, 0.5024], ["Ga", 0.3333, 0.1667, 0.5024], ["Ga", 0.5, 0.5, 0.5024], ["Ga", 0.6667, 0.8333, 0.5024], ["Ga", 0.5, 0.0, 0.5024], ["Ga", 0.6667, 0.3333, 0.5024], ["Ga", 0.8333, 0.6667, 0.5024], ["Ga", 0.8333, 0.1667, 0.5024], ["N", 0.1667, 0.6667, 0.4883], ["N", 0.3333, 1.0, 0.4883], ["N", 0.1667, 0.1667, 0.4883], ["N", 0.3333, 0.5, 0.4883], ["N", 0.5, 0.8333, 0.4883], ["N", 0.5, 0.3333, 0.4883], ["N", 0.6667, 0.6667, 0.4883], ["N", 0.8333, 1.0, 0.4883], ["N", 0.6667, 0.1667, 0.4883], ["N", 0.8333, 0.5, 0.4883], ["N", 0.0, 0.8333, 0.4883], ["N", 1.0, 0.3333, 0.4883], ["Ga", 0.1667, 0.6667, 0.4453], ["Ga", 0.3333, 1.0, 0.4453], ["Ga", 0.1667, 0.1667, 0.4453], ["Ga", 0.3333, 0.5, 0.4453], ["Ga", 0.5, 0.8333, 0.4453], ["Ga", 0.5, 0.3333, 0.4453], ["Ga", 0.6667, 0.6667, 0.4453], ["Ga", 0.8333, 1.0, 0.4453], ["Ga", 0.6667, 0.1667, 0.4453], ["Ga", 0.8333, 0.5, 0.4453], ["Ga", 0.0, 0.8333, 0.4453], ["Ga", 1.0, 0.3333, 0.4453], ["N", 0.0, 0.5, 0.4312], ["N", 0.1667, 0.8333, 0.4312], ["N", 0.0, 0.0, 0.4312], ["N", 0.1667, 0.3333, 0.4312], ["N", 0.3333, 0.6667, 0.4312], ["N", 0.3333, 0.1667, 0.4312], ["N", 0.5, 0.5, 0.4312], ["N", 0.6667, 0.8333, 0.4312], ["N", 0.5, 0.0, 0.4312], ["N", 0.6667, 0.3333, 0.4312], ["N", 0.8333, 0.6667, 0.4312], ["N", 0.8333, 0.1667, 0.4312], ["Ga", 0.0, 0.5, 0.3882], ["Ga", 0.1667, 0.8333, 0.3882], ["Ga", 0.0, 0.0, 0.3882], ["Ga", 0.1667, 0.3333, 0.3882], ["Ga", 0.3333, 0.6667, 0.3882], ["Ga", 0.3333, 0.1667, 0.3882], ["Ga", 0.5, 0.5, 0.3882], ["Ga", 0.6667, 0.8333, 0.3882], ["Ga", 0.5, 0.0, 0.3882], ["Ga", 0.6667, 0.3333, 0.3882], ["Ga", 0.8333, 0.6667, 0.3882], ["Ga", 0.8333, 0.1667, 0.3882], ["N", 0.1667, 0.6667, 0.3742], ["N", 0.3333, 1.0, 0.3742], ["N", 0.1667, 0.1667, 0.3742], ["N", 0.3333, 0.5, 0.3742], ["N", 0.5, 0.8333, 0.3742], ["N", 0.5, 0.3333, 0.3742], ["N", 0.6667, 0.6667, 0.3742], ["N", 0.8333, 1.0, 0.3742], ["N", 0.6667, 0.1667, 0.3742], ["N", 0.8333, 0.5, 0.3742], ["N", 0.0, 0.8333, 0.3742], ["N", 1.0, 0.3333, 0.3742], ["H", 0.3333, 1.0, 0.3518], ["H", 0.1667, 0.1667, 0.3518], ["H", 0.3333, 0.5, 0.3518], ["H", 0.5, 0.8333, 0.3518], ["H", 0.6667, 0.6667, 0.3518], ["H", 0.6667, 0.1667, 0.3518], ["H", 0.8333, 0.5, 0.3518], ["H", 0.0, 0.8333, 0.3518], ["H", 1.0, 0.3333, 0.3518], ["Ga", 0.0009, 0.5071, 0.0004], ["Ga", 0.1637, 0.8399, 0.0026], ["Ga", 0.9971, 0.004, 0.0009], ["Ga", 0.17, 0.3377, 0.9993], ["Ga", 0.3367, 0.6663, 0.0014], ["Ga", 0.33, 0.1683, 0.9999], ["Ga", 0.501, 0.4985, 0.003], ["Ga", 0.6661, 0.8438, 0.9996], ["Ga", 0.4897, 0.9984, 0.9999], ["Ga", 0.6688, 0.3389, 0.9981], ["Ga", 0.834, 0.673, 0.003], ["Ga", 0.8331, 0.1735, 0.9981], ["N", 0.1697, 0.6716, 0.013], ["N", 0.3305, 0.0049, 0.0151], ["N", 0.165, 0.1703, 0.0137], ["N", 0.3331, 0.4993, 0.0149], ["N", 0.4982, 0.8367, 0.0144], ["N", 0.5005, 0.3301, 0.0141], ["N", 0.6636, 0.6737, 0.0137], ["N", 0.8325, 0.0073, 0.0136], ["N", 0.6625, 0.1674, 0.0115], ["N", 0.8329, 0.5019, 0.0149], ["N", 0.998, 0.8409, 0.016], ["N", 0.0027, 0.3389, 0.0124], ["Ga", 0.167, 0.667, 0.0572], ["Ga", 0.3336, 0.0011, 0.0577], ["Ga", 0.1668, 0.1672, 0.0571], ["Ga", 0.3328, 0.4994, 0.0578], ["Ga", 0.5003, 0.8341, 0.0574], ["Ga", 0.5005, 0.3319, 0.0573], ["Ga", 0.6663, 0.6682, 0.0573], ["Ga", 0.8332, 0.0011, 0.057], ["Ga", 0.6663, 0.167, 0.0561], ["Ga", 0.8329, 0.4993, 0.0575], ["Ga", 0.9998, 0.8347, 0.0583], ["Ga", 0.0004, 0.3337, 0.0565], ["N", 0.0, 0.5, 0.0711], ["N", 0.1667, 0.8333, 0.0711], ["N", 0.0, 0.0, 0.0711], ["N", 0.1667, 0.3333, 0.0711], ["N", 0.3333, 0.6667, 0.0711], ["N", 0.3333, 0.1667, 0.0711], ["N", 0.5, 0.5, 0.0711], ["N", 0.6667, 0.8333, 0.0711], ["N", 0.5, 0.0, 0.0711], ["N", 0.6667, 0.3333, 0.0711], ["N", 0.8333, 0.6667, 0.0711], ["N", 0.8333, 0.1667, 0.0711], ["Ga", 0.0, 0.5, 0.1141], ["Ga", 0.1667, 0.8333, 0.1141], ["Ga", 0.0, 0.0, 0.1141], ["Ga", 0.1667, 0.3333, 0.1141], ["Ga", 0.3333, 0.6667, 0.1141], ["Ga", 0.3333, 0.1667, 0.1141], ["Ga", 0.5, 0.5, 0.1141], ["Ga", 0.6667, 0.8333, 0.1141], ["Ga", 0.5, 0.0, 0.1141], ["Ga", 0.6667, 0.3333, 0.1141], ["Ga", 0.8333, 0.6667, 0.1141], ["Ga", 0.8333, 0.1667, 0.1141], ["N", 0.1667, 0.6667, 0.1282], ["N", 0.3333, 1.0, 0.1282], ["N", 0.1667, 0.1667, 0.1282], ["N", 0.3333, 0.5, 0.1282], ["N", 0.5, 0.8333, 0.1282], ["N", 0.5, 0.3333, 0.1282], ["N", 0.6667, 0.6667, 0.1282], ["N", 0.8333, 1.0, 0.1282], ["N", 0.6667, 0.1667, 0.1282], ["N", 0.8333, 0.5, 0.1282], ["N", 0.0, 0.8333, 0.1282], ["N", 1.0, 0.3333, 0.1282], ["Ga", 0.1667, 0.6667, 0.1712], ["Ga", 0.3333, 1.0, 0.1712], ["Ga", 0.1667, 0.1667, 0.1712], ["Ga", 0.3333, 0.5, 0.1712], ["Ga", 0.5, 0.8333, 0.1712], ["Ga", 0.5, 0.3333, 0.1712], ["Ga", 0.6667, 0.6667, 0.1712], ["Ga", 0.8333, 1.0, 0.1712], ["Ga", 0.6667, 0.1667, 0.1712], ["Ga", 0.8333, 0.5, 0.1712], ["Ga", 0.0, 0.8333, 0.1712], ["Ga", 1.0, 0.3333, 0.1712], ["N", 0.0, 0.5, 0.1853], ["N", 0.1667, 0.8333, 0.1853], ["N", 0.0, 0.0, 0.1853], ["N", 0.1667, 0.3333, 0.1853], ["N", 0.3333, 0.6667, 0.1853], ["N", 0.3333, 0.1667, 0.1853], ["N", 0.5, 0.5, 0.1853], ["N", 0.6667, 0.8333, 0.1853], ["N", 0.5, 0.0, 0.1853], ["N", 0.6667, 0.3333, 0.1853], ["N", 0.8333, 0.6667, 0.1853], ["N", 0.8333, 0.1667, 0.1853], ["Ga", 0.0, 0.5, 0.2283], ["Ga", 0.1667, 0.8333, 0.2283], ["Ga", 0.0, 0.0, 0.2283], ["Ga", 0.1667, 0.3333, 0.2283], ["Ga", 0.3333, 0.6667, 0.2283], ["Ga", 0.3333, 0.1667, 0.2283], ["Ga", 0.5, 0.5, 0.2283], ["Ga", 0.6667, 0.8333, 0.2283], ["Ga", 0.5, 0.0, 0.2283], ["Ga", 0.6667, 0.3333, 0.2283], ["Ga", 0.8333, 0.6667, 0.2283], ["Ga", 0.8333, 0.1667, 0.2283], ["N", 0.1667, 0.6667, 0.2423], ["N", 0.3333, 1.0, 0.2423], ["N", 0.1667, 0.1667, 0.2423], ["N", 0.3333, 0.5, 0.2423], ["N", 0.5, 0.8333, 0.2423], ["N", 0.5, 0.3333, 0.2423], ["N", 0.6667, 0.6667, 0.2423], ["N", 0.8333, 1.0, 0.2423], ["N", 0.6667, 0.1667, 0.2423], ["N", 0.8333, 0.5, 0.2423], ["N", 0.0, 0.8333, 0.2423], ["N", 1.0, 0.3333, 0.2423], ["H", 0.3333, 1.0, 0.2647], ["H", 0.1667, 0.1667, 0.2647], ["H", 0.3333, 0.5, 0.2647], ["H", 0.5, 0.8333, 0.2647], ["H", 0.6667, 0.6667, 0.2647], ["H", 0.6667, 0.1667, 0.2647], ["H", 0.8333, 0.5, 0.2647], ["H", 0.0, 0.8333, 0.2647], ["H", 1.0, 0.3333, 0.2647], ["N", 0.4846, 0.8099, 0.7062], ["O", 0.6114, 0.2887, 0.6535], ["N", 0.2269, 0.2342, 0.8512], ["O", 0.983, 0.849, 0.8152], ["N", 0.1131, 0.857, 0.7574], ["Ti", 0.9424, 0.8404, 0.7756], ["Ti", 0.3451, 0.8537, 0.8909], ["Ti", 0.3842, 0.456, 0.862], ["O", 0.7327, 0.4154, 0.8088], ["O", 0.5248, 0.4775, 0.6513], ["O", 0.6758, 0.385, 0.8701], ["N", 0.2574, 0.1122, 0.7833], ["Al", 0.8336, 0.0397, 0.7674], ["Ti", 0.8225, 0.0291, 0.9324], ["N", 0.3, 0.5245, 0.7122], ["O", 0.1824, 0.7921, 0.9152], ["O", 0.4523, 0.1682, 0.8305], ["Ti", 0.1391, 0.1714, 0.9381], ["O", 0.6609, 0.9053, 0.9596], ["O", 0.7846, 0.8299, 0.707], ["O", 0.8205, 0.6143, 0.662], ["O", 0.4844, 0.1054, 0.7541], ["Ti", 0.6064, 0.736, 0.6927], ["O", 0.7808, 0.8883, 0.9089], ["O", 0.6378, 0.146, 0.7049], ["O", 0.026, 0.3834, 0.7082], ["O", 0.5924, 0.6265, 0.9246], ["O", 0.2892, 0.1363, 0.9589], ["O", 0.4508, 0.7081, 0.8011], ["O", 0.6739, 0.9926, 0.7502], ["Ti", 0.5959, 0.2661, 0.7347], ["Ti", 0.784, 0.4978, 0.7693], ["Ti", 0.0954, 0.6795, 0.745], ["N", 0.1565, 0.6842, 0.7054], ["Al", 0.9534, 0.2405, 0.8206], ["O", 0.4716, 0.9848, 0.655], ["O", 0.3101, 0.6738, 0.6565], ["Al", 0.371, 0.986, 0.8368], ["Ti", 0.709, 0.5497, 0.9398], ["O", 0.3682, 0.9905, 0.7017], ["Ti", 0.3198, 0.8269, 0.6817], ["O", 0.2758, 0.3778, 0.7966], ["Al", 0.4632, 0.4604, 0.7351], ["O", 0.8449, 0.2071, 0.957], ["Ti", 0.2776, 0.9817, 0.9365], ["O", 0.3068, 0.89, 0.805], ["Al", 0.1765, 0.0031, 0.6722], ["O", 0.3521, 0.4344, 0.9026], ["O", 0.9945, 0.5188, 0.9581], ["Ti", 0.1723, 0.1107, 0.7473], ["Ti", 0.9417, 0.5832, 0.6879], ["O", 0.2213, 0.8972, 0.8592], ["Ti", 0.1584, 0.4029, 0.7364], ["O", 0.7965, 0.4106, 0.6945], ["Ti", 0.5305, 0.9748, 0.7295], ["Ti", 0.4038, 0.5133, 0.9395], ["O", 0.3612, 0.8392, 0.7515], ["Ti", 0.8336, 0.2483, 0.692], ["O", 0.2135, 0.3472, 0.9573], ["O", 0.7042, 0.3719, 0.9563], ["N", 0.8475, 0.6779, 0.9624], ["O", 0.0188, 0.52, 0.6581], ["Al", 0.851, 0.3594, 0.9422], ["O", 0.4849, 0.4143, 0.8311], ["O", 0.972, 0.9057, 0.8651], ["O", 0.144, 0.0414, 0.708], ["Ti", 0.6268, 0.4473, 0.6756], ["Al", 0.0434, 0.8022, 0.8491], ["O", 0.4087, 0.021, 0.9074], ["Al", 0.4831, 0.8336, 0.9457], ["O", 0.8923, 0.3737, 0.9032], ["O", 0.8618, 0.2951, 0.8456], ["O", 0.5054, 0.287, 0.7015], ["N", 0.3135, 0.5615, 0.8461], ["O", 0.9189, 0.1989, 0.7845], ["Ti", 0.0878, 0.0967, 0.8762], ["N", 0.79, 0.8974, 0.7941], ["O", 0.9262, 0.097, 0.8453], ["Ti", 0.882, 0.2172, 0.883], ["O", 0.7406, 0.0952, 0.9033], ["Ti", 0.1775, 0.5103, 0.6782], ["O", 0.0137, 0.9927, 0.6609], ["O", 0.3294, 0.1367, 0.6565], ["N", 0.4637, 0.7884, 0.9064], ["O", 0.1736, 0.3788, 0.6558], ["O", 0.9848, 0.0463, 0.9592], ["Ti", 0.3029, 0.9647, 0.7719], ["Al", 0.8449, 0.4893, 0.8817], ["Ti", 0.0017, 0.6825, 0.9403], ["O", 0.9151, 0.6096, 0.731], ["O", 0.0702, 0.4304, 0.8158], ["N", 0.8559, 0.5946, 0.9131], ["O", 0.7684, 0.3442, 0.7518], ["Al", 0.5978, 0.3418, 0.8367], ["O", 0.8314, 0.2127, 0.6553], ["Al", 0.4831, 0.1362, 0.6752], ["O", 0.1703, 0.8471, 0.6584], ["Ti", 0.9271, 0.4846, 0.822], ["O", 0.498, 0.4559, 0.9627], ["N", 0.5802, 0.6709, 0.8624], ["Ti", 0.473, 0.7417, 0.8417], ["Ti", 0.2563, 0.5229, 0.803], ["O", 0.1336, 0.8538, 0.9628], ["O", 0.6375, 0.7853, 0.656], ["O", 0.5018, 0.6206, 0.7551], ["Ti", 0.3196, 0.2459, 0.8161], ["O", 0.8848, 0.1162, 0.7041], ["N", 0.0114, 0.1722, 0.9055], ["Ti", 0.3765, 0.6772, 0.7404], ["O", 0.2738, 0.3101, 0.7394], ["O", 0.4562, 0.9002, 0.8529], ["Al", 0.612, 0.7554, 0.8995], ["O", 0.9674, 0.5809, 0.7854], ["Ti", 0.9423, 0.9943, 0.7032], ["Al", 0.859, 0.9059, 0.834], ["O", 0.1791, 0.0682, 0.9095], ["N", 0.6656, 0.7454, 0.8377], ["O", 0.5768, 0.4087, 0.7539], ["N", 0.1967, 0.5564, 0.7617], ["N", 0.9754, 0.0153, 0.7497], ["O", 0.5736, 0.5525, 0.7041], ["N", 0.9621, 0.608, 0.8514], ["Ti", 0.6363, 0.7212, 0.7929], ["O", 0.4208, 0.942, 0.9609], ["O", 0.3868, 0.6585, 0.9612], ["O", 0.7692, 0.6688, 0.7745]]}, "structure_after_r2scan": {"lattice_angstrom": [[9.567, 5.524, 0.0], [-9.567, 5.524, 0.0], [0.0, 0.0, 45.511]], "sites_fractional": [["Ga", 0.9995, 0.4973, 0.6169], ["Ga", 0.1672, 0.8315, 0.6171], ["Ga", 0.9972, 0.9964, 0.6196], ["Ga", 0.1677, 0.3341, 0.6164], ["Ga", 0.3329, 0.6657, 0.6159], ["Ga", 0.3346, 0.1634, 0.6163], ["Ga", 0.5014, 0.4961, 0.6132], ["Ga", 0.6634, 0.8264, 0.6166], ["Ga", 0.4971, 0.9945, 0.6156], ["Ga", 0.6591, 0.3226, 0.6146], ["Ga", 0.8309, 0.6583, 0.6197], ["Ga", 0.8322, 0.1682, 0.6161], ["N", 0.1648, 0.665, 0.6024], ["N", 0.3305, 0.9958, 0.6014], ["N", 0.1643, 0.1637, 0.6041], ["N", 0.3352, 0.5003, 0.6021], ["N", 0.4999, 0.8293, 0.6021], ["N", 0.4956, 0.3265, 0.6002], ["N", 0.6719, 0.665, 0.6022], ["N", 0.8324, 0.9982, 0.6047], ["N", 0.6644, 0.16, 0.6013], ["N", 0.8303, 0.4938, 0.6036], ["N", 0.9958, 0.8282, 0.6047], ["N", 0.0005, 0.3327, 0.6021], ["Ga", 0.1664, 0.667, 0.5596], ["Ga", 0.3329, 0.9995, 0.5593], ["Ga", 0.1664, 0.1661, 0.5604], ["Ga", 0.3333, 0.5003, 0.5592], ["Ga", 0.5001, 0.833, 0.5594], ["Ga", 0.4989, 0.3317, 0.5584], ["Ga", 0.6686, 0.667, 0.5595], ["Ga", 0.8337, 0.9999, 0.5604], ["Ga", 0.6662, 0.1655, 0.559], ["Ga", 0.8332, 0.5, 0.5601], ["Ga", 0.9991, 0.8324, 0.5607], ["Ga", 0.0002, 0.3337, 0.5595], ["N", 0.0, 0.5, 0.5454], ["N", 0.1667, 0.8333, 0.5454], ["N", 0.0, 0.0, 0.5454], ["N", 0.1667, 0.3333, 0.5454], ["N", 0.3333, 0.6667, 0.5454], ["N", 0.3333, 0.1667, 0.5454], ["N", 0.5, 0.5, 0.5454], ["N", 0.6667, 0.8333, 0.5454], ["N", 0.5, 0.0, 0.5454], ["N", 0.6667, 0.3333, 0.5454], ["N", 0.8333, 0.6667, 0.5454], ["N", 0.8333, 0.1667, 0.5454], ["Ga", 0.0, 0.5, 0.5024], ["Ga", 0.1667, 0.8333, 0.5024], ["Ga", 0.0, 0.0, 0.5024], ["Ga", 0.1667, 0.3333, 0.5024], ["Ga", 0.3333, 0.6667, 0.5024], ["Ga", 0.3333, 0.1667, 0.5024], ["Ga", 0.5, 0.5, 0.5024], ["Ga", 0.6667, 0.8333, 0.5024], ["Ga", 0.5, 0.0, 0.5024], ["Ga", 0.6667, 0.3333, 0.5024], ["Ga", 0.8333, 0.6667, 0.5024], ["Ga", 0.8333, 0.1667, 0.5024], ["N", 0.1667, 0.6667, 0.4883], ["N", 0.3333, 1.0, 0.4883], ["N", 0.1667, 0.1667, 0.4883], ["N", 0.3333, 0.5, 0.4883], ["N", 0.5, 0.8333, 0.4883], ["N", 0.5, 0.3333, 0.4883], ["N", 0.6667, 0.6667, 0.4883], ["N", 0.8333, 1.0, 0.4883], ["N", 0.6667, 0.1667, 0.4883], ["N", 0.8333, 0.5, 0.4883], ["N", 0.0, 0.8333, 0.4883], ["N", 1.0, 0.3333, 0.4883], ["Ga", 0.1667, 0.6667, 0.4453], ["Ga", 0.3333, 1.0, 0.4453], ["Ga", 0.1667, 0.1667, 0.4453], ["Ga", 0.3333, 0.5, 0.4453], ["Ga", 0.5, 0.8333, 0.4453], ["Ga", 0.5, 0.3333, 0.4453], ["Ga", 0.6667, 0.6667, 0.4453], ["Ga", 0.8333, 1.0, 0.4453], ["Ga", 0.6667, 0.1667, 0.4453], ["Ga", 0.8333, 0.5, 0.4453], ["Ga", 0.0, 0.8333, 0.4453], ["Ga", 1.0, 0.3333, 0.4453], ["N", 0.0, 0.5, 0.4312], ["N", 0.1667, 0.8333, 0.4312], ["N", 0.0, 0.0, 0.4312], ["N", 0.1667, 0.3333, 0.4312], ["N", 0.3333, 0.6667, 0.4312], ["N", 0.3333, 0.1667, 0.4312], ["N", 0.5, 0.5, 0.4312], ["N", 0.6667, 0.8333, 0.4312], ["N", 0.5, 0.0, 0.4312], ["N", 0.6667, 0.3333, 0.4312], ["N", 0.8333, 0.6667, 0.4312], ["N", 0.8333, 0.1667, 0.4312], ["Ga", 0.0, 0.5, 0.3882], ["Ga", 0.1667, 0.8333, 0.3882], ["Ga", 0.0, 0.0, 0.3882], ["Ga", 0.1667, 0.3333, 0.3882], ["Ga", 0.3333, 0.6667, 0.3882], ["Ga", 0.3333, 0.1667, 0.3882], ["Ga", 0.5, 0.5, 0.3882], ["Ga", 0.6667, 0.8333, 0.3882], ["Ga", 0.5, 0.0, 0.3882], ["Ga", 0.6667, 0.3333, 0.3882], ["Ga", 0.8333, 0.6667, 0.3882], ["Ga", 0.8333, 0.1667, 0.3882], ["N", 0.1667, 0.6667, 0.3742], ["N", 0.3333, 1.0, 0.3742], ["N", 0.1667, 0.1667, 0.3742], ["N", 0.3333, 0.5, 0.3742], ["N", 0.5, 0.8333, 0.3742], ["N", 0.5, 0.3333, 0.3742], ["N", 0.6667, 0.6667, 0.3742], ["N", 0.8333, 1.0, 0.3742], ["N", 0.6667, 0.1667, 0.3742], ["N", 0.8333, 0.5, 0.3742], ["N", 0.0, 0.8333, 0.3742], ["N", 1.0, 0.3333, 0.3742], ["H", 0.3333, 1.0, 0.3518], ["H", 0.1667, 0.1667, 0.3518], ["H", 0.3333, 0.5, 0.3518], ["H", 0.5, 0.8333, 0.3518], ["H", 0.6667, 0.6667, 0.3518], ["H", 0.6667, 0.1667, 0.3518], ["H", 0.8333, 0.5, 0.3518], ["H", 0.0, 0.8333, 0.3518], ["H", 1.0, 0.3333, 0.3518], ["Ga", 0.0026, 0.5063, 0.0001], ["Ga", 0.1667, 0.841, 0.0015], ["Ga", 0.0001, 0.0049, 1.0], ["Ga", 0.1731, 0.3377, 0.9986], ["Ga", 0.3393, 0.6669, 0.001], ["Ga", 0.3325, 0.1677, 0.9994], ["Ga", 0.5028, 0.4986, 0.0024], ["Ga", 0.6686, 0.8441, 0.999], ["Ga", 0.492, 0.9973, 0.9994], ["Ga", 0.6708, 0.3385, 0.9978], ["Ga", 0.8364, 0.6732, 0.0024], ["Ga", 0.8349, 0.1718, 0.9978], ["N", 0.1714, 0.6717, 0.0128], ["N", 0.3327, 0.0043, 0.0151], ["N", 0.1681, 0.1709, 0.0138], ["N", 0.3354, 0.4997, 0.0149], ["N", 0.5005, 0.8362, 0.0148], ["N", 0.5029, 0.3305, 0.0141], ["N", 0.6662, 0.6735, 0.0137], ["N", 0.8351, 0.0072, 0.0138], ["N", 0.6647, 0.1675, 0.0117], ["N", 0.8351, 0.5021, 0.0148], ["N", 0.0007, 0.841, 0.0157], ["N", 0.0051, 0.3388, 0.0124], ["Ga", 0.1673, 0.6673, 0.0567], ["Ga", 0.3338, 0.001, 0.0573], ["Ga", 0.167, 0.1673, 0.0567], ["Ga", 0.3329, 0.4994, 0.0575], ["Ga", 0.5005, 0.8341, 0.0571], ["Ga", 0.5006, 0.3318, 0.057], ["Ga", 0.6666, 0.6685, 0.0569], ["Ga", 0.8335, 0.001, 0.0567], ["Ga", 0.6663, 0.1668, 0.0558], ["Ga", 0.8331, 0.4994, 0.0572], ["Ga", 0.0002, 0.835, 0.0578], ["Ga", 0.0009, 0.3337, 0.0562], ["N", 0.0, 0.5, 0.0711], ["N", 0.1667, 0.8333, 0.0711], ["N", 0.0, 0.0, 0.0711], ["N", 0.1667, 0.3333, 0.0711], ["N", 0.3333, 0.6667, 0.0711], ["N", 0.3333, 0.1667, 0.0711], ["N", 0.5, 0.5, 0.0711], ["N", 0.6667, 0.8333, 0.0711], ["N", 0.5, 0.0, 0.0711], ["N", 0.6667, 0.3333, 0.0711], ["N", 0.8333, 0.6667, 0.0711], ["N", 0.8333, 0.1667, 0.0711], ["Ga", 0.0, 0.5, 0.1141], ["Ga", 0.1667, 0.8333, 0.1141], ["Ga", 0.0, 0.0, 0.1141], ["Ga", 0.1667, 0.3333, 0.1141], ["Ga", 0.3333, 0.6667, 0.1141], ["Ga", 0.3333, 0.1667, 0.1141], ["Ga", 0.5, 0.5, 0.1141], ["Ga", 0.6667, 0.8333, 0.1141], ["Ga", 0.5, 0.0, 0.1141], ["Ga", 0.6667, 0.3333, 0.1141], ["Ga", 0.8333, 0.6667, 0.1141], ["Ga", 0.8333, 0.1667, 0.1141], ["N", 0.1667, 0.6667, 0.1282], ["N", 0.3333, 1.0, 0.1282], ["N", 0.1667, 0.1667, 0.1282], ["N", 0.3333, 0.5, 0.1282], ["N", 0.5, 0.8333, 0.1282], ["N", 0.5, 0.3333, 0.1282], ["N", 0.6667, 0.6667, 0.1282], ["N", 0.8333, 1.0, 0.1282], ["N", 0.6667, 0.1667, 0.1282], ["N", 0.8333, 0.5, 0.1282], ["N", 0.0, 0.8333, 0.1282], ["N", 1.0, 0.3333, 0.1282], ["Ga", 0.1667, 0.6667, 0.1712], ["Ga", 0.3333, 1.0, 0.1712], ["Ga", 0.1667, 0.1667, 0.1712], ["Ga", 0.3333, 0.5, 0.1712], ["Ga", 0.5, 0.8333, 0.1712], ["Ga", 0.5, 0.3333, 0.1712], ["Ga", 0.6667, 0.6667, 0.1712], ["Ga", 0.8333, 1.0, 0.1712], ["Ga", 0.6667, 0.1667, 0.1712], ["Ga", 0.8333, 0.5, 0.1712], ["Ga", 0.0, 0.8333, 0.1712], ["Ga", 1.0, 0.3333, 0.1712], ["N", 0.0, 0.5, 0.1853], ["N", 0.1667, 0.8333, 0.1853], ["N", 0.0, 0.0, 0.1853], ["N", 0.1667, 0.3333, 0.1853], ["N", 0.3333, 0.6667, 0.1853], ["N", 0.3333, 0.1667, 0.1853], ["N", 0.5, 0.5, 0.1853], ["N", 0.6667, 0.8333, 0.1853], ["N", 0.5, 0.0, 0.1853], ["N", 0.6667, 0.3333, 0.1853], ["N", 0.8333, 0.6667, 0.1853], ["N", 0.8333, 0.1667, 0.1853], ["Ga", 0.0, 0.5, 0.2283], ["Ga", 0.1667, 0.8333, 0.2283], ["Ga", 0.0, 0.0, 0.2283], ["Ga", 0.1667, 0.3333, 0.2283], ["Ga", 0.3333, 0.6667, 0.2283], ["Ga", 0.3333, 0.1667, 0.2283], ["Ga", 0.5, 0.5, 0.2283], ["Ga", 0.6667, 0.8333, 0.2283], ["Ga", 0.5, 0.0, 0.2283], ["Ga", 0.6667, 0.3333, 0.2283], ["Ga", 0.8333, 0.6667, 0.2283], ["Ga", 0.8333, 0.1667, 0.2283], ["N", 0.1667, 0.6667, 0.2423], ["N", 0.3333, 1.0, 0.2423], ["N", 0.1667, 0.1667, 0.2423], ["N", 0.3333, 0.5, 0.2423], ["N", 0.5, 0.8333, 0.2423], ["N", 0.5, 0.3333, 0.2423], ["N", 0.6667, 0.6667, 0.2423], ["N", 0.8333, 1.0, 0.2423], ["N", 0.6667, 0.1667, 0.2423], ["N", 0.8333, 0.5, 0.2423], ["N", 0.0, 0.8333, 0.2423], ["N", 1.0, 0.3333, 0.2423], ["H", 0.3333, 1.0, 0.2647], ["H", 0.1667, 0.1667, 0.2647], ["H", 0.3333, 0.5, 0.2647], ["H", 0.5, 0.8333, 0.2647], ["H", 0.6667, 0.6667, 0.2647], ["H", 0.6667, 0.1667, 0.2647], ["H", 0.8333, 0.5, 0.2647], ["H", 0.0, 0.8333, 0.2647], ["H", 1.0, 0.3333, 0.2647], ["N", 0.4906, 0.8073, 0.706], ["O", 0.6157, 0.2887, 0.6538], ["N", 0.2368, 0.2354, 0.8515], ["O", 0.9909, 0.8449, 0.815], ["N", 0.1218, 0.8571, 0.7575], ["Ti", 0.9499, 0.8376, 0.7755], ["Ti", 0.3483, 0.8492, 0.8914], ["Ti", 0.396, 0.4596, 0.8623], ["O", 0.7428, 0.415, 0.8089], ["O", 0.5336, 0.4814, 0.6517], ["O", 0.6825, 0.3849, 0.8703], ["N", 0.2674, 0.1126, 0.7835], ["Al", 0.8394, 0.0359, 0.7679], ["Ti", 0.8389, 0.0362, 0.9312], ["N", 0.3061, 0.5263, 0.7112], ["O", 0.1839, 0.7831, 0.9149], ["O", 0.4624, 0.1677, 0.8309], ["Ti", 0.1427, 0.1736, 0.9367], ["O", 0.6636, 0.9013, 0.9602], ["O", 0.7871, 0.829, 0.7076], ["O", 0.8263, 0.6149, 0.662], ["O", 0.4952, 0.1035, 0.7546], ["Ti", 0.6102, 0.7331, 0.6926], ["O", 0.7893, 0.8886, 0.9085], ["O", 0.6455, 0.1438, 0.705], ["O", 0.0333, 0.3855, 0.7079], ["O", 0.5957, 0.6244, 0.9244], ["O", 0.2987, 0.1367, 0.9592], ["O", 0.462, 0.7072, 0.8008], ["O", 0.6793, 0.9866, 0.7504], ["Ti", 0.6064, 0.2643, 0.735], ["Ti", 0.7962, 0.4965, 0.7694], ["Ti", 0.1052, 0.6815, 0.7458], ["N", 0.1592, 0.6847, 0.7047], ["Al", 0.9585, 0.2368, 0.8211], ["O", 0.4766, 0.9865, 0.6552], ["O", 0.3138, 0.6743, 0.6565], ["Al", 0.3814, 0.9853, 0.8372], ["Ti", 0.7122, 0.5494, 0.9394], ["O", 0.3749, 0.99, 0.7019], ["Ti", 0.3249, 0.8255, 0.6826], ["O", 0.2879, 0.3779, 0.7968], ["Al", 0.4742, 0.4558, 0.7358], ["O", 0.8482, 0.2073, 0.9575], ["Ti", 0.2737, 0.9858, 0.9347], ["O", 0.3224, 0.8913, 0.805], ["Al", 0.1789, 0.0025, 0.6723], ["O", 0.354, 0.4321, 0.9027], ["O", 0.9969, 0.5179, 0.9581], ["Ti", 0.1797, 0.1087, 0.7475], ["Ti", 0.9499, 0.5848, 0.6884], ["O", 0.2301, 0.8934, 0.8588], ["Ti", 0.1686, 0.4031, 0.7356], ["O", 0.8031, 0.4112, 0.6948], ["Ti", 0.5379, 0.9722, 0.7298], ["Ti", 0.4057, 0.5131, 0.9392], ["O", 0.3646, 0.8349, 0.7509], ["Ti", 0.8403, 0.2479, 0.6924], ["O", 0.2204, 0.3508, 0.9576], ["O", 0.7085, 0.3725, 0.9566], ["N", 0.8511, 0.6777, 0.9618], ["O", 0.0223, 0.5194, 0.6578], ["Al", 0.8535, 0.3572, 0.942], ["O", 0.496, 0.4157, 0.831], ["O", 0.9803, 0.9034, 0.865], ["O", 0.1467, 0.038, 0.7079], ["Ti", 0.6345, 0.4482, 0.6761], ["Al", 0.0516, 0.8012, 0.8493], ["O", 0.4103, 0.0169, 0.9074], ["Al", 0.4899, 0.8356, 0.946], ["O", 0.8965, 0.3731, 0.9036], ["O", 0.8669, 0.2934, 0.8451], ["O", 0.5142, 0.2855, 0.7019], ["N", 0.3227, 0.5628, 0.8463], ["O", 0.9219, 0.1942, 0.7851], ["Ti", 0.0897, 0.0994, 0.8757], ["N", 0.7958, 0.8919, 0.7943], ["O", 0.9326, 0.0921, 0.8449], ["Ti", 0.8825, 0.2131, 0.8833], ["O", 0.7391, 0.0939, 0.9032], ["Ti", 0.1814, 0.5089, 0.678], ["O", 0.017, 0.9927, 0.6608], ["O", 0.3331, 0.1366, 0.6568], ["N", 0.4683, 0.7862, 0.9069], ["O", 0.1768, 0.3765, 0.6556], ["O", 0.9903, 0.046, 0.9599], ["Ti", 0.3143, 0.9666, 0.7723], ["Al", 0.8515, 0.4867, 0.8816], ["Ti", 0.0064, 0.6809, 0.9394], ["O", 0.9238, 0.6094, 0.7316], ["O", 0.0799, 0.4254, 0.8164], ["N", 0.8592, 0.593, 0.913], ["O", 0.7791, 0.3415, 0.7516], ["Al", 0.6073, 0.3415, 0.8367], ["O", 0.8356, 0.2099, 0.6555], ["Al", 0.4879, 0.1365, 0.6757], ["O", 0.1728, 0.8472, 0.6585], ["Ti", 0.936, 0.4813, 0.8224], ["O", 0.5048, 0.459, 0.9627], ["N", 0.5887, 0.6683, 0.8629], ["Ti", 0.4823, 0.7418, 0.8414], ["Ti", 0.264, 0.5195, 0.8034], ["O", 0.1359, 0.8538, 0.9621], ["O", 0.642, 0.7867, 0.656], ["O", 0.5089, 0.6157, 0.7548], ["Ti", 0.3301, 0.2461, 0.8167], ["O", 0.8929, 0.1182, 0.7051], ["N", 0.0121, 0.173, 0.9058], ["Ti", 0.3856, 0.6759, 0.741], ["O", 0.2848, 0.3099, 0.7391], ["O", 0.4634, 0.8969, 0.8535], ["Al", 0.6203, 0.7577, 0.9001], ["O", 0.9796, 0.5771, 0.7856], ["Ti", 0.9469, 0.9931, 0.7043], ["Al", 0.8683, 0.9028, 0.8343], ["O", 0.1781, 0.058, 0.9102], ["N", 0.6747, 0.7445, 0.8385], ["O", 0.5876, 0.4061, 0.7544], ["N", 0.207, 0.5533, 0.7617], ["N", 0.9816, 0.0131, 0.7501], ["O", 0.5815, 0.5487, 0.7047], ["N", 0.9717, 0.6058, 0.8517], ["Ti", 0.6444, 0.7164, 0.7935], ["O", 0.425, 0.9398, 0.9613], ["O", 0.3897, 0.6582, 0.9614], ["O", 0.7772, 0.6648, 0.7751]]}, "definitions": "The barrier for holes is the channel's valence edge less the insulator's, and that for electrons is the insulator's conduction edge less the channel's. By our own rule, the glass's valence edge passes over one filled level for every 20 anions, which in oxides usually puts it 0.2 to 0.7 eV under the highest, and with nitrogen can put it further. Its conduction edge passes over up to as many empty levels that are spread over fewer than ten atoms.", "run_times": ["r²SCAN and HSE06 on the channel's crystal (4 atoms): 11 s on 16 vCPUs (Intel Xeon).", "melt, quench and vibrations of the glass with PET-MAD, 6 runs (110 atoms): 1,560 to 2,005 s each on 4 vCPUs (AMD EPYC).", "r²SCAN relaxation of the glass in the DFT code, 6 runs (110 atoms): 157 to 852 s each on 16 vCPUs (AMD EPYC).", "levels of the glass in the DFT code, once with HSE06 and twice with dielectric-dependent PBE0, 6 runs (110 atoms): 272 to 704 s each on 16 vCPUs (AMD EPYC, Intel Xeon).", "melt and quench of the insulator on the channel with PET-MAD, 10 runs (294 atoms): 1,050 to 2,943 s each on 16 vCPUs (AMD EPYC).", "r²SCAN relaxation of the stack in the DFT code, 10 runs (384 atoms): 366 to 888 s each on 16 vCPUs (AMD EPYC, Intel Xeon)."]}